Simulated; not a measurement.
{"formula": "Pb3(PO4)2", "space_group": "R-3m", "property": "spin–orbit splittings at the band edges", "method": {"name": "r²SCAN with spin–orbit coupling", "program": "dft", "known_error": "In our tests on 11 semiconductors with no atom heavier than tellurium, r²SCAN's split-off energies were typically 5% under the measured ones (in Carrier and Wei, arXiv:cond-mat/0403409), while its gaps are usually too narrow, and its spin splittings have had only one test against measurement (Sakano et al., arXiv:1205.3005)."}, "notes": ["The bands, and so the gap, were made self-consistent with spin–orbit coupling, with no atom moved.", "The crystal has an inversion, which with time reversal keeps every level twofold, so no band's spins are split.", "Coordinates of k are in the reciprocal axes of the conventional cell.", "The remaining notes are on the crystal's structure and ground state.", "The gap in r²SCAN+rVV10 is typically 20 to 30% too narrow, by our tests.", "With spin–orbit coupling a gap in r²SCAN+rVV10 is usually too narrow, so it needn't be nearer the real one than the gap without."], "caution": "The crystal's structure or ground state is in some doubt; see the notes after the results.", "structure": {"cell": {"a": 5.454, "c": 20.163}, "sites": [["Pb", "3a", 0, 0, 0], ["Pb", "6c", 0, 0, 0.2111], ["P", "6c", 0, 0, 0.4042], ["O", "6c", 0, 0, 0.3279], ["O", "18h", 0.1542, 0.8458, 0.5698]], "relaxed_in": "r²SCAN+rVV10", "starting_structure": "a calculated one from the Materials Project"}, "values": {"r²SCAN_gap_without_the_coupling_eV": 3.85, "r²SCAN_gap_with_the_coupling_eV": 3.38, "valence_top_at": "near k = (0.17, 0.42, 1)", "conduction_bottom_at": "near k = (0, 0.4, 0.29)", "valence_spin_splitting_meV": 0, "valence_spin_splitting_coefficient_α_eV_Å": 0, "conduction_spin_splitting_meV": 0, "conduction_spin_splitting_coefficient_α_eV_Å": 0}, "ground_state": {"method": "r²SCAN+rVV10", "program": "dft", "energy_above_hull_meV_per_atom": 5, "magnetic_order": "none"}, "notes_on_the_results": {"notes": ["Without the coupling, neither edge is a threefold level that lies clear of the other bands, so no split-off energy is given.", "The remaining notes are on the crystal's structure and ground state.", "The crystal's relaxation began in space group C2/m with 13 atoms in the primitive cell, and ended within 0.03 Å of the higher symmetry of space group R-3m.", "The crystal lies 5 meV per atom above another structure of this formula, a measured one (COD 2102242) in space group C2/c."]}, "run_times": {"this_property": ["r²SCAN single point, 2 runs (13 atoms): 7 s (60 k-points) and 17 s (240 k-points) on 4 vCPUs (Intel Xeon).", "r²SCAN single point with band energies, 2 runs (13 atoms, 60 k-points): 7 s (bands at 88 k-points) and 8 s (bands at 115 k-points) on 16 vCPUs (AMD EPYC).", "r²SCAN single point with band energies (13 atoms, 60 k-points, bands at 53 k-points): 13 s on 4 vCPUs (AMD EPYC).", "r²SCAN+SOC single point with band energies (13 atoms, 60 k-points, with a search for the band edges over many further k-points): 13 s on 16 vCPUs (AMD EPYC).", "Together these used 9.9 vCPU-minutes."]}}